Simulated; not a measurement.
{"formula": "HgWO3F2", "space_group": "P2_1/m", "property": "electric field gradients and quadrupole couplings", "method": {"name": "r²SCAN", "program": "dft", "known_error": "These runs use's own PAW data, which differ from the ground state's."}, "notes": ["The gradients are for atoms at rest. Vzz is the tensor's principal value of largest size. A coupling is the size of eQVzz/h, for the isotope's tabulated quadrupole moment Q (Stone, IAEA, INDC(NDS)-0833, 2021). A site's number counts its element's sites in the structure's order.", "Spin–orbit coupling is left out, which can move the gradients at and beside Hg and W. In our tests it moved some heavy elements' by next to nothing, and Bi's in Bi₂Se₃ by over half.", "We haven't compared a gradient at Hg and W with measurement, so the known error doesn't cover it.", "The remaining notes are on the crystal's structure and ground state.", "In a wide-gap oxide of Ti, V, Nb, Ta, Mo or W, the gap in r²SCAN is typically 0 to 15% below the measured edge of absorption, by our tests.", "With spin–orbit coupling a gap in r²SCAN is usually too narrow, so it needn't be nearer the real one than the gap without."], "caution": "The crystal's structure or ground state is in some doubt; see the notes after the results.", "values": {"sites": {"Hg": {"Vzz_1e21_V_per_m2": -49.4, "asymmetry": 0.02, "Vzz_axis": "towards a neighbouring O", "isotope": "201Hg", "quadrupole_coupling_size_MHz": 462, "highest_NQR_line_MHz": 231}, "W": {"Vzz_1e21_V_per_m2": 9.62, "asymmetry": 0.26}, "O1": {"Vzz_1e21_V_per_m2": 4.26, "asymmetry": 0.11, "isotope": "17O", "quadrupole_coupling_size_MHz": 2.64, "highest_NQR_line_MHz": 0.789}, "O2": {"Vzz_1e21_V_per_m2": 7.51, "asymmetry": 0.21, "isotope": "17O", "quadrupole_coupling_size_MHz": 4.65, "highest_NQR_line_MHz": 1.38}, "F": {"Vzz_1e21_V_per_m2": 8.56, "asymmetry": 0.45}}}, "structure": {"cell": {"a": 3.825, "b": 10.562, "c": 5.589, "beta": 108.62}, "sites": [["Hg", "2a", 0, 0, 0], ["W", "2e", 0.3122, 0.25, 0.5089], ["O", "2e", 0.8007, 0.25, 0.5545], ["O", "4f", 0.1776, 0.1209, 0.2938], ["F", "4f", 0.4056, 0.1288, 0.7985]], "relaxed_in": "r²SCAN", "starting_structure": "a calculated one from the Open Quantum Materials Database"}, "ground_state": {"method": "r²SCAN", "program": "dft", "energy_above_hull_meV_per_atom": 0, "magnetic_order": "none"}, "notes_on_the_results": {"notes": ["Among the atoms of Hg, Vzz lies along 2 different directions.", "The remaining notes are on the crystal's structure and ground state.", "The crystal's relaxation moved far from the starting structure."]}, "run_times": {"this_property": ["r²SCAN single point with electric field gradients (14 atoms, 180 k-points): 30 s on 4 vCPUs (Intel Xeon)."]}}